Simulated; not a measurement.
{"material": "amorphous SiO₂/largely crystalline HfO₂ with an oxide layer of 75% Tb and 25% Y", "family": "dipole layers between amorphous silica and largely crystalline hafnia", "design": {"dopant": "Tb", "codopant": "Y", "share": 25}, "added_cations_1e14_per_cm2": {"Tb": 5.44, "Y": 1.81}, "method": "Learned potentials made this structure. NEP89 quenched the two films, and PET-MAD relaxed them, and then, with every mass set to 25 u, melted the middle of the stack at 5000 K, held it at 3200 K for 4.5 ps, cooled it to 1400 K in 9 ps and then to 100 K, and relaxed it. r²SCAN in our DFT code at 500 eV (PAW, Γ point, dipole correction) then relaxed it for up to 12 steps, towards 0.12 eV/Å. Atoms tagged 0 stayed where the potentials put them, and those tagged 2 moved as one body. The undoped stacks' and crystalline oxides' values were calculated beforehand in our DFT code, with the same PAW files. A threshold shift is the vacuum step of a blank, which is the same stack with a layer of HfO₂, less this stack's. The learned potential is poor for open 4f shells, so it melted Y in place of Tb, and only the DFT relaxation tells the two apart. There Tb is trivalent, with its 4f electrons held in the core, so their levels are left out of the gap.", "check_against_measurements": "This method missed its check: for six elements, differences between mean shifts were 0.32 V off, where 0.25 was allowed and predicting no change gives 0.44. That supports a large change's direction, and not its size. The other quantities are unchecked. No measured shift was compared for Tb. Measured with Y alone, in other stacks: −0.14 V for 0.1 nm of its oxide, and −0.22 V for 0.7 nm (Zheng et al., IEEE Transactions on Electron Devices, 2022).", "limits": "There is no silicon channel, gate metal or fixed charge, and the layer was put at the interface by hand. The potentials have no explicit long-range electrostatics. PET-MAD's energies favour large dipoles more than r²SCAN's do, so it probably exaggerates differences between layers. The slab's free faces can set its gap. The melt's height is fixed by an assumed volume for each oxide, which the added thickness mostly repeats.", "note": "This is one small glass. Its step scatters from glass to glass by 0.6 to 1.2 V, depending on the layer, so only the mean of many is a prediction. A state's shares are as our DFT code divides it among the atoms, and another division would give other shares.", "caution": "Some of these results are doubtful; see the notes after them.", "zero_of_the_shifts": "The blank only adds HfO₂ to HfO₂, which should shift nothing, yet its vacuum step lies 0.26 ± 0.05 V from that of the stack with no layer, for an unknown cause. So the zero of these shifts is unsure by about that much, and those from the blank were mostly more negative than the measured ones.", "threshold_shift_of_all_cells_V": {"mean": -0.45, "standard_error": 0.07, "cells": 126, "mean_from_the_stack_with_no_layer": -0.193}, "r2SCAN": {"vacuum_step_hafnia_less_silica_eV": -0.742, "slab_gap_eV": 4.355, "highest_filled_state_shares": {"O": 0.94, "Si": 0.01, "Hf": 0.02, "Tb": 0.02, "Y": 0.02}, "lowest_empty_state_shares": {"O": 0.57, "Si": 0.07, "Hf": 0.25, "Tb": 0.05, "Y": 0.06}, "threshold_shift_V": -0.778, "largest_force_left_eV_per_angstrom": 0.09, "dopants": {"Tb": {"effective_coordination_number": 5.9, "oxygen_bond_angstrom": 2.297, "share_of_its_oxygens_on_Si": 0.38, "share_of_its_oxygens_on_Hf": 0.69}, "Y": {"effective_coordination_number": 5.1, "oxygen_bond_angstrom": 2.272, "share_of_its_oxygens_on_Si": 0.33, "share_of_its_oxygens_on_Hf": 0.56}}, "Si_O_Si_bridges": 42, "oxygens_on_one_Si": 12, "O_O_bonds": 0}, "structure_from_the_learned_potentials": {"cell_angstrom": [10.5, 10.5, 29.0], "elements": "O Si O Si O O O Si O O Si Si O O Si Si O Si O Si O O O O O O Si O O Si Si O Si O O O O O O O O O Si O Si Si Si Si O O O O O O O O Si Si O O O O Si Si O O Si O O O O Si O O Hf O Hf O O O O O O O Hf Hf O Hf O O O O O O O O O O O Hf O Hf O O O Hf Hf O Hf O Hf O O O O Hf O O O O O Hf Hf Hf O Hf O Hf O O O O O Hf Hf O Hf Hf Hf O Hf O Hf O Tb O O O O Tb O O Tb O O O Y Tb Tb O Tb O O Y", "tags": "10011010111001110001011000111001110010000001100101111000100010110011111012112111111111122212211122222221211122212221212122211111222121122221112211111111111111111111", "positions_angstrom": [[3.612, 1.697, 11.467], [8.084, 5.656, 6.562], [2.458, 1.23, 7.758], [2.14, 9.647, 14.148], [4.218, 6.31, 9.91], [4.621, 7.228, 5.467], [2.347, 3.135, 9.802], [8.967, 0.831, 7.146], [3.341, 6.19, 12.406], [6.311, 8.226, 10.634], [2.113, 1.988, 10.91], [7.81, 8.662, 6.764], [7.625, 8.585, 8.397], [8.28, 6.456, 10.584], [2.058, 7.259, 12.375], [6.724, 9.326, 9.529], [8.011, 5.58, 8.19], [2.859, 3.557, 5.729], [8.404, 7.239, 6.235], [7.148, 7.13, 11.523], [5.014, 1.647, 7.205], [7.847, 7.619, 12.848], [8.982, 1.96, 11.197], [6.356, 9.006, 6.132], [0.539, 3.223, 7.927], [4.599, 8.04, 7.93], [5.045, 2.531, 11.129], [9.653, 4.309, 10.226], [6.001, 5.991, 11.913], [5.016, 5.669, 5.881], [3.93, 6.607, 8.357], [7.431, 0.028, 10.362], [1.236, 7.386, 9.227], [0.902, 2.643, 11.852], [9.648, 1.973, 6.198], [4.716, 5.544, 7.459], [1.442, 0.715, 10.207], [10.43, 6.488, 8.914], [6.643, 5.344, 5.797], [5.637, 10.237, 8.72], [2.336, 6.854, 8.114], [2.965, 3.714, 7.34], [6.07, 1.26, 8.352], [6.178, 2.31, 12.252], [4.479, 5.664, 11.353], [10.417, 3.417, 6.408], [4.815, 8.59, 6.401], [8.562, 0.411, 11.443], [9.85, 0.458, 8.441], [9.828, 9.968, 10.937], [1.638, 5.299, 19.163], [2.863, 0.642, 14.158], [1.646, 7.25, 10.793], [3.967, 4.629, 5.134], [7.546, 1.38, 7.704], [0.984, 8.976, 9.006], [10.126, 0.718, 16.577], [3.644, 0.997, 6.616], [3.87, 9.921, 6.186], [9.304, 4.615, 6.177], [2.654, 8.676, 12.926], [1.226, 3.705, 5.425], [9.103, 5.678, 9.447], [9.824, 3.303, 11.508], [8.76, 9.914, 6.358], [3.258, 1.998, 5.369], [0.252, 10.276, 9.614], [8.119, 0.091, 12.967], [5.667, 2.202, 9.648], [9.403, 3.97, 12.916], [1.193, 0.422, 16.782], [2.073, 2.758, 8.293], [6.577, 7.491, 18.001], [3.296, 9.078, 22.044], [5.061, 3.677, 18.388], [8.492, 7.714, 20.152], [1.544, 7.964, 22.33], [6.871, 10.067, 18.59], [10.3, 7.763, 18.073], [5.448, 5.583, 14.938], [4.836, 3.042, 14.365], [8.266, 5.098, 15.43], [5.057, 2.532, 20.177], [1.586, 7.674, 20.195], [5.111, 9.017, 18.722], [3.255, 6.43, 19.736], [0.807, 4.956, 16.412], [10.295, 0.051, 23.432], [8.543, 4.149, 23.858], [5.042, 4.148, 23.866], [8.701, 5.305, 19.353], [8.546, 1.343, 23.807], [1.547, 9.403, 23.856], [4.93, 10.479, 20.122], [5.164, 0.334, 15.87], [3.527, 7.644, 18.211], [10.294, 9.079, 22.043], [8.543, 9.401, 23.858], [5.044, 6.591, 23.809], [3.296, 5.298, 23.434], [10.291, 1.301, 21.848], [3.296, 0.048, 23.435], [1.541, 6.592, 23.801], [8.493, 2.101, 20.218], [1.54, 1.344, 23.805], [10.416, 1.545, 19.678], [10.244, 6.566, 19.669], [9.257, 10.046, 15.876], [6.795, 0.049, 23.435], [3.297, 3.829, 22.044], [8.543, 2.713, 22.332], [1.868, 4.213, 13.974], [6.79, 3.83, 22.045], [3.296, 1.302, 21.852], [5.045, 9.4, 23.862], [1.671, 3.836, 17.714], [6.789, 6.552, 21.853], [3.723, 4.625, 17.108], [6.792, 9.08, 22.042], [1.382, 0.056, 19.549], [10.294, 6.551, 21.848], [8.543, 7.964, 22.332], [6.793, 5.298, 23.436], [3.583, 4.294, 15.072], [5.002, 5.224, 19.692], [3.326, 0.741, 16.273], [5.115, 7.721, 20.248], [6.823, 6.303, 16.181], [1.547, 4.15, 23.858], [3.296, 6.552, 21.851], [5.048, 1.342, 23.811], [6.602, 2.377, 18.076], [8.546, 6.59, 23.802], [3.167, 1.058, 19.753], [6.939, 6.256, 19.634], [10.295, 3.827, 22.043], [5.044, 7.962, 22.334], [1.546, 2.713, 22.331], [10.295, 5.298, 23.432], [1.648, 2.524, 20.236], [6.67, 1.215, 19.733], [3.401, 2.308, 18.158], [5.043, 2.712, 22.335], [6.793, 1.304, 21.851], [1.702, 8.921, 17.945], [7.368, 2.587, 15.123], [6.677, 4.925, 17.704], [2.558, 9.159, 15.649], [7.984, 7.85, 15.708], [8.356, 3.348, 16.995], [4.518, 4.068, 11.244], [3.55, 10.219, 18.073], [6.201, 1.118, 14.21], [10.425, 2.996, 18.251], [0.597, 10.092, 13.869], [9.452, 0.57, 18.085], [10.498, 5.276, 14.454], [9.183, 8.899, 13.994], [1.132, 2.077, 14.2], [2.5, 2.648, 15.873], [8.443, 8.903, 17.631], [9.993, 2.106, 15.738], [0.754, 6.963, 13.311], [6.816, 4.139, 13.768]]}, "structure_after_r2SCAN": {"cell_angstrom": [10.5, 10.5, 29.0], "elements": "O Si O Si O O O Si O O Si Si O O Si Si O Si O Si O O O O O O Si O O Si Si O Si O O O O O O O O O Si O Si Si Si Si O O O O O O O O Si Si O O O O Si Si O O Si O O O O Si O O Hf O Hf O O O O O O O Hf Hf O Hf O O O O O O O O O O O Hf O Hf O O O Hf Hf O Hf O Hf O O O O Hf O O O O O Hf Hf Hf O Hf O Hf O O O O O Hf Hf O Hf Hf Hf O Hf O Hf O Tb O O O O Tb O O Tb O O O Y Tb Tb O Tb O O Y", "tags": "10011010111001110001011000111001110010000001100101111000100010110011111012112111111111122212211122222221211122212221212122211111222121122221112211111111111111111111", "positions_angstrom": [[3.619, 1.671, 11.43], [8.084, 5.656, 6.562], [2.458, 1.23, 7.758], [2.33, 9.654, 13.966], [4.23, 6.244, 9.887], [4.621, 7.228, 5.467], [2.391, 3.16, 9.784], [8.967, 0.831, 7.146], [3.398, 6.194, 12.377], [6.274, 8.21, 10.587], [2.136, 2.0, 10.869], [7.81, 8.662, 6.764], [7.625, 8.585, 8.397], [8.317, 6.474, 10.57], [2.153, 7.291, 12.298], [6.722, 9.326, 9.523], [8.011, 5.58, 8.19], [2.859, 3.557, 5.729], [8.404, 7.239, 6.235], [7.15, 7.14, 11.475], [5.014, 1.647, 7.205], [7.83, 7.694, 12.775], [9.022, 1.95, 11.136], [6.356, 9.006, 6.132], [0.539, 3.223, 7.927], [4.599, 8.04, 7.93], [5.061, 2.49, 11.128], [9.652, 4.291, 10.157], [6.051, 5.962, 11.834], [5.016, 5.669, 5.881], [3.93, 6.607, 8.357], [7.451, 0.01, 10.36], [1.235, 7.385, 9.208], [0.932, 2.673, 11.793], [9.648, 1.973, 6.198], [4.716, 5.544, 7.459], [1.443, 0.751, 10.15], [10.43, 6.488, 8.914], [6.643, 5.344, 5.797], [5.637, 10.237, 8.72], [2.336, 6.854, 8.114], [2.965, 3.714, 7.34], [6.07, 1.26, 8.352], [6.216, 2.211, 12.205], [4.524, 5.634, 11.338], [10.417, 3.417, 6.408], [4.815, 8.59, 6.401], [8.611, 0.402, 11.407], [9.85, 0.458, 8.441], [9.865, 9.944, 10.912], [1.867, 5.152, 18.914], [3.116, 0.613, 14.063], [1.673, 7.206, 10.748], [3.967, 4.629, 5.134], [7.546, 1.38, 7.704], [0.984, 8.976, 9.006], [10.408, 0.542, 16.39], [3.644, 0.997, 6.616], [3.87, 9.921, 6.186], [9.304, 4.615, 6.177], [2.815, 8.721, 12.697], [1.226, 3.705, 5.425], [9.108, 5.681, 9.432], [9.86, 3.297, 11.438], [8.76, 9.914, 6.358], [3.258, 1.998, 5.369], [0.269, 10.281, 9.591], [8.261, 0.06, 12.934], [5.668, 2.213, 9.632], [9.441, 3.998, 12.822], [1.506, 0.404, 16.576], [2.073, 2.758, 8.293], [6.826, 7.396, 17.686], [3.596, 8.916, 21.715], [5.34, 3.567, 18.109], [8.775, 7.543, 19.804], [1.844, 7.802, 22.0], [7.174, 9.955, 18.281], [10.626, 7.503, 17.759], [5.592, 5.491, 14.709], [4.977, 2.869, 14.445], [8.404, 5.003, 15.169], [5.339, 2.399, 19.862], [1.889, 7.521, 19.868], [5.396, 8.924, 18.384], [3.542, 6.297, 19.39], [0.62, 4.688, 16.349], [10.595, -0.111, 23.103], [8.844, 3.986, 23.529], [5.342, 3.986, 23.537], [8.955, 5.134, 18.965], [8.846, 1.18, 23.478], [1.847, 9.24, 23.527], [5.242, 10.343, 19.809], [5.393, 0.084, 15.785], [3.816, 7.51, 17.874], [10.594, 8.916, 21.714], [8.843, 9.238, 23.529], [5.344, 6.429, 23.48], [3.596, 5.136, 23.105], [10.592, 1.139, 21.519], [3.596, -0.115, 23.106], [1.841, 6.43, 23.472], [8.791, 1.931, 19.914], [1.84, 1.182, 23.476], [10.72, 1.311, 19.425], [10.555, 6.336, 19.341], [9.662, 9.803, 15.683], [7.095, -0.113, 23.106], [3.597, 3.666, 21.714], [8.843, 2.551, 22.003], [1.996, 4.275, 13.907], [7.09, 3.667, 21.716], [3.596, 1.139, 21.523], [5.345, 9.237, 23.533], [1.815, 3.66, 17.505], [7.089, 6.39, 21.524], [3.864, 4.581, 16.96], [7.092, 8.918, 21.713], [1.712, -0.123, 19.331], [10.594, 6.388, 21.519], [8.843, 7.802, 22.003], [7.093, 5.135, 23.107], [3.78, 4.269, 14.937], [5.279, 5.083, 19.431], [3.6, 0.755, 16.12], [5.406, 7.592, 19.905], [7.013, 6.252, 15.892], [1.847, 3.988, 23.529], [3.596, 6.39, 21.522], [5.348, 1.18, 23.482], [6.923, 2.322, 17.812], [8.846, 6.427, 23.473], [3.48, 0.902, 19.457], [7.195, 6.131, 19.317], [10.596, 3.664, 21.714], [5.344, 7.799, 22.004], [1.846, 2.55, 22.002], [10.595, 5.136, 23.102], [1.959, 2.387, 19.863], [6.976, 1.094, 19.406], [3.778, 2.134, 17.828], [5.344, 2.549, 22.006], [7.093, 1.141, 21.522], [1.963, 8.777, 17.651], [7.587, 2.484, 14.961], [6.875, 4.869, 17.403], [2.643, 8.976, 15.397], [8.356, 7.66, 15.465], [8.704, 3.38, 16.818], [4.553, 4.029, 11.32], [3.788, 10.086, 17.815], [6.411, 0.958, 14.144], [10.634, 2.748, 18.037], [0.834, 10.207, 13.614], [9.809, 0.252, 17.905], [10.595, 5.297, 14.359], [9.481, 8.796, 13.754], [1.292, 2.03, 14.101], [2.603, 2.665, 15.745], [8.772, 8.684, 17.433], [10.139, 1.912, 15.568], [0.835, 7.088, 13.26], [7.0, 3.986, 13.632]]}, "notes_on_the_results": {"known_limit": "Where our DFT code holds a lanthanide's 4f shell in the core, it uses pslibrary's PAW files with an added f projector. That projector was set by agreement with VASP, so a repeat in VASP isn't wholly independent. "}, "run_times": ["melt and quench of 2 cells with the learned potential PET-MAD, 64 runs (164 atoms): 2,499 to 4,549 s each on 4 vCPUs (AMD EPYC, Intel Xeon).", "r²SCAN relaxation in our DFT code, 127 runs (164 atoms): 147 to 1,082 s each on 16 vCPUs (AMD EPYC, Intel Xeon).", "HSE06 single point in our DFT code, 4 runs (164 atoms): 562 to 1,181 s each on 16 vCPUs (AMD EPYC, Intel Xeon)."]}